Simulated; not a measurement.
{"formula": "YNiF6", "space_group": "P-1", "property": "effective masses", "method": {"name": "r²SCAN+U without spin–orbit coupling or phonons, as the bare bands' conductivity masses, averaged over each edge's carriers at 300 K", "program": "The DFT code and BoltzTraP2 26.3.1"}, "notes": ["A carrier's mass is the harmonic mean over directions.", "The distance to the next band is the least at one k-point, among the states within 0.1 eV of the edge.", "A density-of-states mass is that of one band with both spins which would hold as many carriers.", "The moments are held in their order, which a real crystal may have lost at 300 K. Another order, even of nearly the same energy, can halve or double a heavy mass.", "Values are capped at 50 mₑ. A heavier mass is only rough, and the interpolation's noise can make it far too light.", "These masses can depend strongly on the U, and with the same U two codes differed by a quarter in one of our tests. Real carriers in such a crystal may hop as small polarons, which are left out.", "Coordinates of k are in the reciprocal axes of the conventional cell.", "The remaining notes are on the crystal's structure and ground state.", "In our tests on five chlorides and bromides, the gap in r²SCAN with a U was up to 1.5 eV too narrow. We have tested no fluoride, whose gap may be several eV too narrow.", "r²SCAN+U can choose the wrong magnetic order, or give one to a crystal that really has none.", "With a U, an order of the d orbitals can distort a crystal far more than it really does."], "caution": "Some of these results are doubtful; see the notes after them.", "values": {"electron_mass_mₑ": 4.3, "electron_masses_by_direction_mₑ": {"at 7° from [1−11]": 2.4, "at 15° from [11−1]": 5.0, "at 10° from [1−1−1]": 12}, "electron_density_of_states_mass_mₑ": 4.1, "effective_density_of_conduction_states_at_300_K_per_cm3": 2.1e+20, "conduction_bottom_at": "Γ", "distance_to_the_next_conduction_band_of_its_spin_eV": "over 5", "distance_to_the_conduction_bottom_of_the_other_spin_eV": 1.45, "hole_mass_mₑ": 2.8, "hole_masses_by_direction_mₑ": {"along [1−1−1]": 1.5, "at 5° from [11−1]": 2.6, "at 7° from [1−11]": "over 50"}, "hole_density_of_states_mass_mₑ": 5.7, "effective_density_of_valence_states_at_300_K_per_cm3": 3.4e+20, "valence_top_at": "zone-boundary point k = (0, 0, 0.5)", "distance_to_the_next_valence_band_of_its_spin_eV": 0.83, "distance_to_the_valence_top_of_the_other_spin_eV": 0.79}, "structure": {"cell": {"a": 5.025, "b": 5.156, "c": 5.437, "alpha": 64.11, "beta": 65.35, "gamma": 62.34}, "sites": [["Y", "1a", 0, 0, 0], ["Ni", "1h", 0.5, 0.5, 0.5], ["F", "2i", 0.1335, 0.7272, 0.7323], ["F", "2i", 0.2779, 0.58, 0.2751], ["F", "2i", 0.4046, 0.1395, 0.7367]], "relaxed_in": "r²SCAN+U (U = 2.4 eV on Ni)", "starting_structure": "a calculated one from the Alexandria database"}, "ground_state": {"method": "r²SCAN+U", "program": "dft", "energy_above_hull_meV_per_atom": 74, "magnetic_order": "ferromagnetic", "kind_of_order_is_decided_in_this_method": false}, "notes_on_the_results": {"notes": ["Electrons, whose edge lies at Γ: 2.40 mₑ at 7° from [1−11], 5.03 at 15° from [11−1] and 11.5 at 10° from [1−1−1], with a harmonic mean of 4.28. Their density-of-states mass, that of one band with both spins which would hold as many carriers as all their valleys do, is 4.10 mₑ. At the edge's own wavevector, the next band of its spin lies 6.40 eV higher. Among the states within 0.1 eV of the edge, that vertical distance is no smaller. The other spin's edge lies about 1.45 eV higher.", "Holes, whose edge lies at the zone-boundary point k = (0, 0, 0.5): 1.51 mₑ along [1−1−1], 2.56 at 5° from [11−1] and 93 at 7° from [1−11], with a harmonic mean of 2.82. Their density-of-states mass, that of one band with both spins which would hold as many carriers as all their valleys do, is 5.73 mₑ. At the edge's own wavevector, the next band of its spin lies 1.04 eV lower. Among the states within 0.1 eV of the edge, that vertical distance falls to about 0.83 eV. The other spin's edge lies about 0.79 eV lower.", "The gap of these bands, 1.12 eV, is well under HSE06's, 2.99, but HSE06 can overstate the gaps of such compounds, so either may be the nearer.", "The remaining notes are on the crystal's structure and ground state.", "The crystal's relaxation began in space group Fm-3m with 8 atoms in the primitive cell, and didn't keep that symmetry.", "The magnetic order is undecided, since the lowest states are too close to rank with confidence.", "The gap depends on the order: in r²SCAN+U and on the same k-points, another state, with opposed spins and no net moment, has a gap that is 0.24 eV wider."], "on_the_method": {"known_error": "We have no test on magnets or on bands as narrow as its electrons', whose masses depend strongly on the functional and the U, and whose real carriers often hop as small polarons."}}, "run_times": {"this_property": ["r²SCAN+U single point with band energies, 5 runs (8 atoms, 392 k-points, spin-polarised): from 15 s (bands at 260 k-points) to 23 s (bands at 320 k-points) on 16 vCPUs (AMD EPYC), summing to 1.7 min.", "BoltzTraP2, band interpolation and Boltzmann transport (8 atoms, 2 bands, 788 irreducible k-points): 19 s on 4 vCPUs (AMD EPYC).", "Together these used 28 vCPU-minutes."]}}